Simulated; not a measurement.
{"formula": "Ga2TeSe2", "space_group": "I4_1md", "property": "point defect", "of": {"defect": "Te on Se's site"}, "method": {"name": "HSE06 supercell at one k-point, with the atoms held where r²SCAN+rVV10 left them after a search in PBEsol, and corrected for its size", "program": "VASP 6.6.1, with our DFT code for the band gap and the permittivities, and pydefect 0.10.1 for the correction", "known_error": "This sort of defect wasn't checked systematically, but donors' levels deeper than 0.1 eV were 0.3 eV from measured ones on average, and anion vacancies' 0.5 eV."}, "notes": ["Charges from +2 to −2 were calculated, in a supercell of 50 atoms whose images lie 10.7 Å apart. There, at one mean-value k-point, away from Γ, VASP relaxed 17 defect structures with PBEsol, and then, with r²SCAN+rVV10, the best at each charge that the defect held. A relaxation stops, often at its first step in the second functional, once it is predicted to gain under 4 meV more in the first or 8 meV in the second, and that gain is counted. One that runs out of steps may have up to 50 meV left. The size correction (after Kumagai and Oba) uses a static permittivity of 7.8 to 9.5 by axis.", "An electron that might trap itself beside it wasn't sought. Only the nearest neighbours are listed, so longer bonds may be left out.", "The remaining notes are on the crystal's structure and ground state.", "The gap in r²SCAN+rVV10 is typically 20 to 30% too narrow, by our tests.", "With spin–orbit coupling a gap in r²SCAN+rVV10 is usually too narrow, so it needn't be nearer the real one than the gap without."], "caution": "Some of these results are doubtful; see the notes after them.", "structure": {"cell": {"a": 7.279, "c": 10.672}, "sites": [["Ga", "8b", 0, 0.2252, 0], ["Te", "4a", 0, 0, 0.5994], ["Se", "8b", 0, 0.2497, 0.2256]], "relaxed_in": "r²SCAN+rVV10", "starting_structure": "a calculated one from the Materials Project"}, "values": {"host_band_gap_eV": 2.52, "stable_charges": [0, -2], "transition_levels": [{"charges": "0/-2", "above_valence_band_eV": 2.4, "below_conduction_band_eV": 0.12}]}, "ground_state": {"method": "r²SCAN+rVV10", "program": "our DFT code", "energy_above_hull_meV_per_atom": 0, "magnetic_order": "none"}, "notes_on_the_results": {"notes": ["VASP then ran HSE06 on four of the defect's structures and on the perfect cell, with the atoms held. Those are the states that were stable in r²SCAN or might become so, and the hybrid hasn't tested any other charge. The valence-band top is the perfect cell's highest level, moved by r²SCAN's step from its k-point to the true top, and the gap of 2.5 eV is HSE06's by our DFT code. These values leave out spin–orbit coupling, which narrows the ground state's gap by 0.17 eV.", "As the Fermi level rises through the gap, the defect's charge goes from 0 to −2. (0/−2) lies 2.40 eV above the valence-band top and 0.12 eV below the conduction-band bottom. It takes more than one electron at once (negative U), and there the charge −1 lies 0.37 eV higher. No positive state was found to be stable in the gap (though the crossing (+1/0) lies only 0.08 eV inside the valence band).", "Counting from the valence-band top, the study from r²SCAN+rVV10's energies, in the same gap, has (0/−2) at 2.30 eV.", "At a charge of 0, it has 3 Ga at 2.59 to 2.64 Å, where Se had 3 Ga at 2.41 to 2.46 Å. At a charge of −2, it has 3 Ga at 2.60 to 2.83 Å, where Se had 3 Ga at 2.41 to 2.46 Å, and lies 0.3 Å off the site, and one Ga atom has moved 1.0 Å towards the defect's site.", "That near the conduction-band bottom, and at so high a charge, (0/−2) may not lie in the gap at all, given the error of the correction for the cell's size.", "HSE06 often makes so wide a gap too narrow, by a few tenths of an eV or, in the widest, by over 2 eV, so levels may lie further from one edge or both than is given, and one just inside the true gap may be missed."]}, "run_times": {"this_property": ["Our DFT code, r²SCAN single point, 2 runs (10 atoms): 11 s (75 k-points) and 16 s (5×5×5 k-mesh) on 4 vCPUs (Intel Xeon 6975P-C).", "Our DFT code, r²SCAN single point with band energies, 3 runs (10 atoms, 75 k-points): from 13 s (bands at 4 k-points) to 23 s (bands at 43 k-points) on 4 vCPUs, summing to 56 s.", "Our DFT code, HSE06 single point with band energies (10 atoms, 75 k-points, bands at 1 k-point): 83 s on 16 vCPUs (AMD EPYC).", "Our DFT code, r²SCAN DFPT Γ-point phonons, permittivity and Born charges with their ground state (10 atoms, 75 k-points, further k-points of its own for the field's response): 49 s on 16 vCPUs (AMD EPYC).", "pydefect, finite-size charge corrections, 20 runs: 2 to 3 s each on 4 vCPUs, summing to 49 s.", "Its runs, timed or not, include those on the perfect crystal, and the semilocal search for the defect's structures."]}}